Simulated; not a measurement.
{"formula": "Bi2CdS4", "space_group": "C2/m", "property": "relaxed structure and ground state", "method": {"name": "optB86b-vdW", "program": "VASP 6.6.1", "in_general": "The crystal is relaxed with density functional theory in VASP, a plane-wave PAW code, using optB86b-vdW, a nonlocal van der Waals functional, with spin. DFT starts from a learned potential's guess (PET-MAD or PET-OMat) where that lies near the starting structure, and from the starting structure too where the guess goes far. A few collinear magnetic orders are tried wherever a moment survives, and the relaxation keeps the starting symmetry unless such an order lowers it. All this is at 0 K, for perfectly ordered crystals, without zero-point energy, spin–orbit coupling or a Hubbard U. VASP gives the energies, forces and stresses, and our own optimiser moves the atoms and the cell, with the stress corrected for the finite cutoff.", "caveats": ["Spin–orbit coupling, which is left out, may narrow or close this gap. In our tests on 266 insulators with bismuth, pooled over methods from PBE and r²SCAN to hybrids and G₀W₀, it took 0.45 eV off the gap in the median, and up to 1.7."]}, "structure": {"cell": {"a": 13.119, "b": 3.996, "c": 14.598, "beta": 116.51}, "sites": [["Bi", "4i", 0.2154, 0, 0.3681], ["Bi", "4i", 0.3474, 0, 0.1428], ["Cd", "2a", 0, 0, 0], ["Cd", "2c", 0, 0, 0.5], ["S", "4i", 0.0053, 0, 0.1765], ["S", "4i", 0.1735, 0, 0.6826], ["S", "4i", 0.3336, 0, 0.9554], ["S", "4i", 0.3935, 0, 0.5598]], "relaxed_in": "optB86b-vdW", "starting_structure": "a calculated one from the Open Quantum Materials Database", "before_relaxation": {"space_group": "C2/m", "cell": {"a": 13.383, "b": 4.022, "c": 14.665, "beta": 116.51}, "sites": [["Bi", "4i", 0.2178, 0, 0.3686], ["Bi", "4i", 0.3482, 0, 0.1395], ["Cd", "2a", 0, 0, 0], ["Cd", "2c", 0, 0, 0.5], ["S", "4i", 0.0026, 0, 0.1753], ["S", "4i", 0.1722, 0, 0.6798], ["S", "4i", 0.332, 0, 0.9537], ["S", "4i", 0.389, 0, 0.5576]]}}, "values": {"volume_Å3_per_atom": 24.46, "density_g_per_cm3": 6.39, "formation_energy_eV_per_atom": -0.488, "band_gap_eV": 1.27, "least_direct_gap_eV": 1.41, "magnetic_order": "none"}, "notes_on_the_results": {"notes": ["Relaxed Bi₂CdS₄: space group C2/m, 14 atoms in the primitive cell, 24.46 Å³ per atom, 6.39 g/cm³", "Neighbours: Bi1 has 6 S at 2.73 to 2.92 Å [BiS₆ octahedron, angles 87 to 97°]. Bi2 has 7 S (5 at 2.66 to 2.94 and 2 at 3.35 Å). Cd1 and Cd2 have 6 S at 2.55 to 2.81 Å [CdS₆ octahedron, uneven bonds, angles 84 to 96°]. S1 has 1 Cd at 2.55 Å and 3 Bi (2 at 2.76 and 1 at 2.92 Å). S2 has 1 Cd at 2.62 Å and 4 Bi (2 at 2.76 and 2 at 3.35 Å). S3 and S4 have 3 Bi at 2.66 to 2.94 Å and 2 Cd at 2.79 to 2.81 Å. The shortest Bi–Cd distance is 3.90 Å, Bi–Bi 4.00 Å and Cd–Cd 4.00 Å.", "Formation energy: −0.488 eV per atom, from rhombohedral Bi (space group R-3m), hcp Cd (space group P6_3/mmc) and orthorhombic S₈ (space group Fddd).", "Magnetism: no moments survive from a start with parallel spins.", "Band gap (optB86b-vdW): 1.27 eV, indirect, from a point near k = (0, 0.31, 0) to a point near k = (0.7, 0, 0.02). The least direct gap is 1.41 eV, at a point near k = (0.66, 0, −0.02). Spin–orbit coupling, which is left out, may narrow or close this gap. In our tests on 266 insulators with bismuth, pooled over methods from PBE and r²SCAN to hybrids and G₀W₀, it took 0.45 eV off the gap in the median, and up to 1.7. Here k is in the reciprocal axes of the conventional cell."]}, "run_times": {"this_calculation": ["The learned potential PET-MAD, first guess at the structure, which DFT may not use (14 atoms): 14 s on 4 vCPUs (AMD EPYC).", "VASP, optB86b-vdW single point, 2 runs (14 atoms): 63 s (25 k-points, spin-polarised, light settings) and 2.9 min (80 k-points) on 16 vCPUs (AMD EPYC).", "The learned potential PET-OMat, finite-difference Hessian to precondition DFT's relaxation (14 atoms): 9 s on 4 vCPUs (AMD EPYC).", "VASP, optB86b-vdW relaxation (14 atoms, 25 k-points, 5 steps): 6.0 min on 16 vCPUs (AMD EPYC).", "VASP, optB86b-vdW single point with band energies (14 atoms, 36 k-points, bands at 178 k-points): 11 min on 16 vCPUs (Intel Xeon).", "Together these used 5.5 vCPU-hours."]}}